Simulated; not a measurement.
{"material": "amorphous TeO₂", "defect": "interstitial Li", "method": "These results are calculated by density functional theory, in the hybrid HSE06 unless a key names another functional. The film is modelled by 6 periodic cells, with no surface, which were chosen from 8 for a low energy and a wide gap. First the learned potential PET-MAD-S 1.6 quenched them from the melt at about 50 K/ps, with springs to keep hot anions from pairing. r²SCAN then aged each by keeping whichever of over 100 local disturbances lowered it, and r²SCAN+rVV10 relaxed it to zero stress. Plain r²SCAN then relaxed its atoms once more. Each site is a random hollow of a cell. The film only relaxes about the defect, and isn't melted or annealed with it, so an impurity that was there during growth may be bonded otherwise. The search can move the defect by a bond or more, and to another place at each charge. Our plane-wave PAW DFT code relaxed each charge at fixed volume and spin, first in r²SCAN (500 eV) from distorted starts and from the neighbouring charges' structures, and then in HSE06 (450 eV) from the best of those, at Γ. Spin–orbit coupling and zero-point motion are left out. Charged cells have Kumagai and Oba's correction, and vertical levels that of Gake et al., both in our own code, with the film's dielectric constants from perturbation theory in r²SCAN, at Γ in one to three of its cells.", "known_error": "In our tests, mostly on vacancies, H and main-group guests in oxides and nitrides, a site's thermodynamic level in HSE06 moved by 0.05 eV in VASP at the same structures (root mean square), by 0.2 in a cell four times as large, and by 0.2 with 60% more starts, which moved a mean of six sites by 0.1. Most hardly moved, and a few by 1 eV or more. Those starts moved HSE06's vertical levels by 0.4 eV, and formation energies in both HSE06 and r²SCAN by 0.2, apart from two sites in Si₃N₄. Where we compared them, HSE06's gaps of such cells lay from about 1.5 eV under measured ones (SiO₂ and AlN) to about 1 over (Nb₂O₅), so whether a level near an edge is in a real film's gap isn't settled.", "check_against_measurements": "In HSE06, eleven vertical levels in amorphous oxides were 0.9 eV from measured absorption, photoemission and detrapping energies (root mean square), which misses our bar of 0.6, though an absorption also has the attraction that these leave out. The error in a change was 1.2 eV, against 2.1 for predicting none. HSE06's thermodynamic levels in two silicate glasses failed against redox potentials in melts: under 80% of pairs were in order, and changes were worse than predicting none. A melt compensates each charge and these cells don't, and the errors follow the defect's charge, by about 1 eV for each unit.", "definitions": "A level is the Fermi level at which two relaxed charges are equal in energy, whatever barrier lies between them. A vertical level keeps the atoms of its first charge, and has no attraction between electron and hole. Each method's edges are its own highest filled and lowest empty levels of the same cell with nothing added. They can be tail states, and they and the film's own traps can lie on the miscoordinated atoms that a fast quench leaves. U is the level at which a charge gains an electron less that at which it loses one. It is given only at sites where every carrier is on or beside the defect, and the spin on the Li changes in both steps with no bond between anions made or broken, so its mean needn't be the difference of the mean levels. A carrier counts as spread if under about half of it lies in a sphere of 15 atoms' volume. So small a cell can't hold a shallow, hydrogen-like state. A state with no unpaired electron is spin-restricted. Each method has its own state of each charge, which is the lowest that it found, except that one with a spread carrier has to be 0.7 eV lower to count, and one with a carrier trapped elsewhere 0.5 eV. Charges that weren't tried can be lower, as the film itself can trap further carriers. A bond is any contact within 0.45 Å of the covalent radii's sum that no third atom bridges at over 80°. Formation energies have the Fermi level at the method's own valence edge, and exchange atoms with bcc Li. They leave out what the glass itself gained, where undoing the defect shows a gain. If the Li held all the change, its formal valence would be the charge. An atom's spin or share is that in its Voronoi cell.", "charges_tried": ["+1", "0"], "site": "2 of 6", "place_angstrom": [11.29, 0.64, 2.69], "the_host_cells_atoms_by_number_of_bonds_in_r2scan": {"O": {"1": 3, "2": 61, "3": 4}, "Te": {"3": 4, "4": 23, "5": 7}}, "structure_before_relaxing_made_from_the_r2scan_host": {"lattice_angstrom": [[11.875, -0.274, -0.096], [-0.276, 11.321, -0.369], [-0.094, -0.368, 12.148]], "positions_angstrom": {"O1": [9.17, 8.44, 3.34], "O2": [10.8, 4.76, 4.4], "O3": [7.98, 9.29, 10.76], "O4": [1.72, 1.35, 4.71], "O5": [10.44, 8.82, 9.7], "O6": [8.08, 7.05, 5.63], "O7": [1.74, 7.91, 6.35], "O8": [5.51, 1.97, 8.51], "O9": [10.52, 5.66, -0.03], "O10": [5.07, 6.72, 0.19], "O11": [6.28, 2.93, 11.0], "O12": [9.37, 10.06, 1.0], "O13": [4.17, 10.46, 2.33], "O14": [7.7, 7.61, 0.22], "O15": [1.58, 10.62, 2.7], "O16": [9.9, 0.14, 11.17], "O17": [0.99, 3.22, 6.39], "O18": [2.23, 3.52, 2.5], "O19": [8.88, -0.44, 8.78], "O20": [7.36, 4.9, 0.74], "O21": [0.76, 5.77, 2.8], "O22": [0.25, 9.66, 0.37], "O23": [8.53, 2.53, 0.25], "O24": [11.3, 3.49, 1.81], "O25": [9.16, 2.51, 4.29], "O26": [6.37, 0.88, 1.3], "O27": [0.35, 1.1, 0.58], "O28": [8.55, 2.21, 9.59], "O29": [0.3, 5.45, 7.47], "O30": [3.61, 11.14, 4.86], "O31": [8.28, 4.85, 3.25], "O32": [1.96, 0.86, 10.49], "O33": [6.3, 7.31, 8.41], "O34": [2.4, 10.84, -0.3], "O35": [9.06, -0.07, 3.71], "O36": [6.24, 4.85, 7.01], "O37": [5.52, 9.55, 0.29], "O38": [9.56, 2.47, 6.93], "O39": [11.2, 7.95, 7.11], "O40": [9.17, 9.71, 5.78], "O41": [3.91, 3.78, 5.82], "O42": [6.52, 9.47, 6.56], "O43": [0.54, 4.77, 10.27], "O44": [11.07, 10.39, 7.67], "O45": [6.29, 0.84, 3.87], "O46": [3.74, 2.68, 10.6], "O47": [1.04, 10.4, 5.82], "O48": [3.45, 1.93, 0.84], "O49": [1.85, 7.15, 0.04], "O50": [6.03, 10.06, 9.38], "O51": [10.93, 2.6, 11.46], "O52": [3.94, 6.44, 6.24], "O53": [4.9, 3.08, 2.72], "O54": [6.54, 3.3, 4.79], "O55": [8.67, 6.76, 9.83], "O56": [5.05, 7.75, 4.2], "O57": [4.21, 10.77, 7.48], "O58": [4.13, 5.55, 2.65], "O59": [2.5, 7.72, 3.89], "O60": [6.91, 4.81, 9.49], "O61": [3.84, 7.98, 10.49], "O62": [1.45, 7.14, 9.38], "O63": [10.05, 4.32, 8.85], "O64": [6.67, 6.88, 2.59], "O65": [2.94, 1.52, 7.27], "O66": [0.37, 8.28, 2.51], "O67": [1.61, 5.4, 5.06], "O68": [11.09, 0.78, 5.24], "Te69": [2.08, 4.7, 6.76], "Te70": [0.09, 4.82, 0.13], "Te71": [6.03, 10.66, 1.96], "Te72": [0.67, 7.16, 4.13], "Te73": [8.23, 6.32, 1.64], "Te74": [4.78, 7.26, 2.29], "Te75": [3.58, 8.12, 5.48], "Te76": [1.05, 1.15, 6.46], "Te77": [11.56, 5.77, 9.03], "Te78": [0.85, 9.36, 7.4], "Te79": [3.68, 0.81, 11.28], "Te80": [3.72, 3.85, 1.44], "Te81": [10.1, 9.98, 2.67], "Te82": [9.26, 0.92, 5.47], "Te83": [10.19, 2.45, 8.7], "Te84": [7.76, 8.7, 4.92], "Te85": [10.34, 1.6, 0.57], "Te86": [5.13, 3.48, 9.51], "Te87": [4.66, 0.97, 6.77], "Te88": [5.34, 4.9, 5.34], "Te89": [9.64, 9.16, 7.8], "Te90": [7.59, 5.99, 8.17], "Te91": [9.02, 4.38, 4.88], "Te92": [9.47, 8.36, -1.06], "Te93": [6.72, 2.46, 2.99], "Te94": [8.04, -0.22, 10.44], "Te95": [0.83, -0.55, 11.47], "Te96": [0.47, 3.98, 3.51], "Te97": [8.08, 3.63, 11.23], "Te98": [1.73, 9.13, 1.4], "Te99": [5.32, 9.12, 7.94], "Te100": [5.81, 7.73, 11.31], "Te101": [2.72, 6.45, 10.64], "Te102": [3.21, 0.54, 3.6], "Li103": [11.29, 0.64, 2.69]}}, "gap_in_hse06_ev": 3.9, "gap_in_r2scan_ev": 3.06, "levels": [{"charges": "+1/0", "above_valence_edge_in_hse06_ev": 3.11, "below_conduction_edge_in_hse06_ev": 0.79, "above_valence_edge_in_r2scan_ev": 2.53, "notes_on_hse06": ["Here the spin changes on the atoms beside the Li, and hardly on the Li itself."]}], "vertical_levels": [{"from_charge": "0", "to_charge": "+1", "above_valence_edge_in_hse06_ev": 1.68, "below_conduction_edge_in_hse06_ev": 2.22}], "states_in_hse06": [{"charge": "+1", "unpaired_electrons": 0, "lowest_of_the_charges_tried_at_fermi_levels": "below 3.11 eV", "formation_energy_in_r2scan_ev": -4.03, "correction_included_in_hse06_ev": 0.12, "bonds_of_the_added_Li": "O at 1.92, O at 1.94, O at 1.99, O at 2.01, Te at 2.84 Å", "unpaired_electrons_tried_in_either_method": [0], "starts": {"HSE06": 1, "r²SCAN": 10}, "largest_force_ev_per_angstrom": 0.038, "relaxed_positions_of_atoms_that_moved_over_0.15_angstrom": {"O1": [9.02, 8.42, 3.29], "O12": [9.23, 10.05, 0.95], "O17": [1.18, 3.3, 6.46], "O49": [1.8, 7.33, 0.12], "Te69": [2.25, 4.84, 6.77], "Te76": [1.24, 1.35, 6.62], "Te81": [9.93, 9.93, 2.61], "Li103": [12.48, -0.55, 4.45]}}, {"charge": "0", "unpaired_electrons": 1, "carriers": "on or beside the defect", "lowest_of_the_charges_tried_at_fermi_levels": "above 3.11 eV", "formation_energy_in_r2scan_ev": -1.5, "bonds_of_the_added_Li": "O at 1.88, O at 1.95, O at 1.95, O at 1.99, Te at 2.77 Å", "atoms_with_most_spin": [{"atom": "Te76", "spin": 0.45, "from_the_added_atom_angstrom": 2.8, "bonds": "O at 1.92, O at 1.99, O at 1.99, O at 2.42 Å"}, {"atom": "O17", "spin": 0.1, "from_the_added_atom_angstrom": 4.0, "bonds": "Te at 1.89, Te at 1.99 Å"}], "unpaired_electrons_tried_in_either_method": [1], "starts": {"HSE06": 1, "r²SCAN": 16}, "largest_force_ev_per_angstrom": 0.039, "relaxed_positions_of_atoms_that_moved_over_0.15_angstrom": {"O1": [8.99, 8.41, 3.3], "O4": [1.69, 1.27, 4.85], "O6": [7.89, 7.04, 5.66], "O7": [1.81, 7.71, 6.35], "O9": [10.35, 5.65, 0.12], "O12": [9.19, 10.06, 0.99], "O15": [1.58, 10.8, 2.71], "O17": [1.17, 3.24, 6.41], "O29": [0.42, 5.36, 7.58], "O39": [11.18, 7.82, 7.19], "O43": [0.5, 4.97, 10.42], "O44": [11.02, 10.3, 7.45], "O47": [0.42, 9.49, 5.13], "O49": [1.85, 7.39, 0.09], "O65": [3.1, 1.71, 7.37], "O68": [11.12, 0.66, 5.34], "Te70": [-0.02, 4.91, 0.3], "Te72": [0.63, 7.36, 4.17], "Te76": [1.27, 1.27, 6.72], "Te78": [0.73, 9.34, 6.97], "Te81": [9.89, 9.93, 2.65], "Te84": [7.61, 8.7, 4.96], "Te96": [0.51, 4.12, 3.58], "Li103": [12.42, -0.53, 4.4]}}]}